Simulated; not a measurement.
{"formula": "MgMn2Fe2(PO4)4", "space_group": "P1", "property": "refractive index and optical absorption", "method": {"name": "r²SCAN+U by independent particles, moved to HSE06's gap, without excitons, local fields, phonons or spin–orbit coupling", "program": "dft", "known_error": "We have no test on magnets, and in our tests on 54 other crystals with direct gaps over 1.2 eV, it missed the refractive index measured below the gap by 3% on average."}, "notes": ["HSE06 can hold up moments and open a false gap in a compound that is really a metal, as many with one d electron or a mixed valence are.", "The onsets share the error of HSE06's gap. In our tests on 44 magnetic insulators of 3d metals, HSE06 missed the measured gap, mostly an edge of absorption, by 0.7 eV on average, and was usually too wide.", "The remaining notes are on the crystal's structure and ground state.", "In our tests on oxides, the gap in r²SCAN with a U missed measured ones by 0.5 eV on average, and was about as often too wide as too narrow.", "r²SCAN+U can choose the wrong magnetic order, or give one to a crystal that really has none."], "caution": "Some of these results are doubtful; see the notes after them.", "structure": {"cell": {"a": 4.801, "b": 6.03, "c": 10.11, "alpha": 90.54, "beta": 92.73, "gamma": 90.66}, "sites": [["Mg", "1a", -0.0028, 0.0006, 0.0005], ["Mn", "1a", 0.4796, 0.277, 0.7734], ["Mn", "1a", 0.9401, 0.7766, 0.7042], ["Fe", "1a", 0.0604, 0.2552, 0.2899], ["Fe", "1a", 0.5234, 0.7433, 0.2292], ["P", "1a", 0.1053, 0.7599, 0.3991], ["P", "1a", 0.4139, 0.7477, 0.9102], ["P", "1a", 0.5799, 0.2502, 0.0936], ["P", "1a", 0.8988, 0.2687, 0.5991], ["O", "1a", 0.1808, 0.7675, 0.5444], ["O", "1a", 0.2396, 0.5582, 0.326], ["O", "1a", 0.246, 0.9508, 0.3201], ["O", "1a", 0.2124, 0.2537, 0.6285], ["O", "1a", 0.2518, 0.9439, 0.8436], ["O", "1a", 0.2641, 0.2277, 0.096], ["O", "1a", 0.2989, 0.5372, 0.8391], ["O", "1a", 0.3124, 0.7582, 0.0539], ["O", "1a", 0.6876, 0.2424, 0.9508], ["O", "1a", 0.696, 0.4548, 0.1696], ["O", "1a", 0.7282, 0.7749, 0.9047], ["O", "1a", 0.7348, 0.0461, 0.1589], ["O", "1a", 0.7434, 0.0822, 0.6801], ["O", "1a", 0.7909, 0.7579, 0.372], ["O", "1a", 0.7663, 0.4729, 0.664], ["O", "1a", 0.8363, 0.2481, 0.4524]], "relaxed_in": "r²SCAN+U (U = 1.7 eV on Mn and 2.5 eV on Fe)", "starting_structure": "a calculated one from the Materials Project"}, "values": {"refractive_index_at_long_wavelengths": 2.03, "electronic_permittivity": 4.13, "refractive_index_at_589_nm": 1.77, "refractive_index_at_589_nm_by_polarisation": {"at 39° from a": 1.69, "at 34° from b": 1.8, "at 42° from c": 1.84}, "birefringence_at_long_wavelengths": 0.327, "birefringence_at_589_nm": 0.15, "abbe_number": null, "onset_of_direct_absorption_at_1_per_μm_eV": 0.94, "onset_above_band_gap_eV": 0.03, "onset_of_direct_absorption_at_10_per_μm_eV": 0.97, "direct_absorption_at_589_nm_per_μm": 5.2, "efficiency_of_an_ideal_solar_cell_0.5_μm_thick_by_direct_absorption_percent": 22.0}, "ground_state": {"method": "r²SCAN+U", "program": "dft", "energy_above_hull_meV_per_atom": 43, "magnetic_order": "antiferromagnetic", "kind_of_order_is_decided_in_this_method": false}, "notes_on_the_results": {"notes": ["Every transition is moved up by 0.55 eV, which makes the least direct gap 0.94 eV, as in HSE06. The band gap in HSE06 is 0.91 eV, and without phonons nothing is absorbed between the two.", "The transition across r²SCAN+U's least direct gap is weak: its Kane energy 2|p|²/m is 0.03 eV, as a mean over polarisations. No transition at that point up to 3.0 eV higher has a mean Kane energy of 1 eV. But absorption is strong just above that gap, so the transition across the least direct gap doesn't describe the edge.", "The polarisations' onsets lie close together: their spread, from where one reaches 1 per μm to where all do, is 0.04 eV.", "Up to 8 eV, the mean ε₂, smoothed by 0.1 eV, has 5 peaks, of which the lowest in energy and the most prominent are 3.1 at 1.0 eV, 1.6 at 1.4 eV, 0.90 at 2.0 eV and 1.0 at 3.8 eV.", "Light of 589 nm lies above the direct gap, so the index there is the real part of a complex one, which we haven't tested and which can change fast with the wavelength. The mean index doesn't rise from 656 nm to 486, where it is 1.86 and 1.76, so it has no Abbe number.", "Sunlight (AM1.5G) offers 52.1 mA/cm² above the band gap of 0.91 eV, of which a film 500 nm thick on a mirror, with no reflection at its front, absorbs 38.6. With only the radiative loss of a perfect absorber with that gap, a film's efficiency would be 22.0%. That is as uncertain as the absorption near the edge.", "The shift exceeds the gap that it corrects, so the strength of the absorption near the edge is uncertain. Where that absorption is strong, the index is uncertain too, even at long wavelengths. In a magnet one shift for all transitions is crude, and those within an ion's own shell, which colour many such crystals, are missing.", "The remaining notes are on the crystal's structure and ground state.", "The magnetic order is undecided, since the lowest states are too close to rank with confidence."]}, "run_times": {"this_property": ["HSE06 single point with band energies, 2 runs (50 atoms, 18 k-points, bands at 6 k-points, spin-polarised): 2.2 to 2.5 min each on 32 vCPUs (AMD EPYC).", "PBEsol+U single point, 2 runs (50 atoms, 9 k-points, spin-polarised): 12 to 16 s each on 16 vCPUs (AMD EPYC).", "PBEsol+U search for the lowest filling of the orbitals (50 atoms, 9 k-points, spin-polarised, light settings): 27 s on 16 vCPUs (AMD EPYC).", "r²SCAN+U single point with independent-particle optics (50 atoms, 64 k-points, 16-point k-mesh for the optics, 361 bands, k·p interpolation between the k-points, spin-polarised): 3.4 min on 16 vCPUs (AMD EPYC).", "r²SCAN+U single point with independent-particle optics (50 atoms, 64 k-points, 1 k-point for the optics, 96 empty bands, spin-polarised): 4.8 min on 16 vCPUs (AMD EPYC).", "Together these used 5.0 vCPU-hours."]}}